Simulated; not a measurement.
{"formula": "Sr2GeO4", "space_group": "P2_1/c", "property": "point defect", "of": {"defect": "interstitial H"}, "method": {"name": "HSE06 supercell at one k-point, with the atoms relaxed from where r²SCAN left them after a search in PBEsol, and corrected for its size, with r²SCAN's changes of energy in a larger supercell of 252 atoms", "program": "VASP 6.6.1, with our DFT code for the band gap and the permittivities, and pydefect 0.10.1 for the correction", "known_error": "Hydrogen's levels were 0.09 eV from measured ones on average in eight semiconductors, though in wide gaps it came out deep where a shallow state is also seen; those tests had no larger supercell and no relaxation in the hybrid."}, "notes": ["Charges from +1 to −1 were calculated, in a supercell of 112 atoms whose images lie 12.3 Å apart. There, at one mean-value k-point, away from Γ, VASP relaxed 37 defect structures with PBEsol, and then, with r²SCAN, the best at each charge that the defect held. A relaxation stops, often at its first step in the second functional, once it is predicted to gain under 4 meV more in the first or 8 meV in the second, and that gain is counted. One that runs out of steps may have up to 50 meV left. The size correction (after Kumagai and Oba) uses a static permittivity of 11.3 to 13.6 by axis.", "Only its likeliest places were calculated, so a lower one may have been missed. Only the nearest neighbours are listed, so longer bonds may be left out.", "The remaining notes are on the crystal's structure and ground state.", "The gap in r²SCAN is typically 20 to 30% too narrow, by our tests."], "caution": "Some of these results are doubtful; see the notes after them.", "values": {"host_band_gap_eV": 5.52, "stable_charges": [1, -1], "transition_levels": [{"charges": "+1/-1", "above_valence_band_eV": 4.06, "below_conduction_band_eV": 1.46}]}, "structure": {"cell": {"a": 5.843, "b": 7.218, "c": 11.095, "beta": 116.92}, "sites": [["Sr", "4e", 0.0193, 0.0028, 0.3002], ["Sr", "4e", 0.2994, 0.6535, 0.571], ["Ge", "4e", 0.347, 0.217, 0.5821], ["O", "4e", 0.1437, 0.1693, 0.1379], ["O", "4e", 0.2653, 0.1709, 0.9253], ["O", "4e", 0.2754, 0.5176, 0.061], ["O", "4e", 0.3268, 0.7472, 0.3081]], "relaxed_in": "r²SCAN", "starting_structure": "a calculated one from the Materials Project"}, "ground_state": {"method": "r²SCAN", "program": "our DFT code", "energy_above_hull_meV_per_atom": 0, "magnetic_order": "none"}, "notes_on_the_results": {"notes": ["VASP then relaxed the perfect cell and four of the defect's structures in HSE06, on the same lattice. The perfect cell's atoms moved by up to 0.03 Å, which gained 0.08 eV, and the defect's structures were given the same moves beforehand. The valence-band top is the perfect cell's highest level, moved by r²SCAN's step from its k-point to the true top, and the gap of 5.5 eV is HSE06's by our DFT code.", "With r²SCAN, VASP also relaxed the states that are stable or nearly so in a larger supercell, of 252 atoms whose images lie 15.6 Å apart, and corrected them likewise. That changed their energies by 0.00 eV at +1, 0.00 eV at 0 and +0.03 eV at −1. HSE06 wasn't run in that cell, and its energies at those charges are given the same changes.", "As the Fermi level rises through the gap, the defect's charge goes from +1 to −1. (+1/−1) lies 4.06 eV above the valence-band top and 1.46 eV below the conduction-band bottom. It takes more than one electron at once (negative U), and there the charge 0 lies 1.07 eV higher.", "Counting from the valence-band top, the study from r²SCAN's energies, in the same gap, has (+1/−1) at 3.97 eV.", "At a charge of +1, it has 2 O at 1.14 to 1.27 Å. At a charge of −1, it has 1 Ge at 1.66 Å and 2 Sr at 2.20 to 2.34 Å.", "The defect's own relaxation in HSE06 gained 0.01 eV at +1, 0.01 eV at 0 and 0.01 eV at −1.", "From H₂ gas at 1000 K and 1 bar, whatever else that would form, H⁺ costs −2.35 eV with the Fermi level at the valence-band top.", "HSE06 often makes so wide a gap too narrow, by a few tenths of an eV or, in the widest, by over 2 eV, so levels may lie further from one edge or both than is given, and one just inside the true gap may be missed.", "Another form of this crystal is 1 meV per atom lower, so this one may be unstable to a distortion that this supercell can't hold."]}, "run_times": {"this_property": ["Our DFT code, r²SCAN single point (28 atoms, 24 k-points): 16 s on 4 vCPUs (AMD EPYC).", "Our DFT code, HSE06 single point with band energies (28 atoms, 18 k-points, bands at 7 k-points): 3.9 min on 16 vCPUs (AMD EPYC).", "Our DFT code, r²SCAN single point with band energies (28 atoms, 48 k-points, bands at 4 k-points): 10 s on 16 vCPUs (AMD EPYC).", "Our DFT code, r²SCAN DFPT Γ-point phonons, permittivity and Born charges with their ground state (28 atoms, 24 k-points, further k-points of its own for the field's response): 3.1 min on 4 vCPUs (Intel Xeon 6975P-C).", "pydefect, finite-size charge corrections, 46 runs: 2 to 5 s each on 4 vCPUs (AMD EPYC), summing to 1.9 min.", "Its runs, timed or not, include those on the perfect crystal, and the semilocal search for the defect's structures."]}}